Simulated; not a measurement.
{"formula": "SrPb2MnCl8", "space_group": "P2/m", "property": "band gap", "method": {"name": "HSE06, without phonons or spin–orbit coupling, but for the values that name the coupling", "program": "dft", "known_error": "In our tests on 44 magnetic insulators of 3d metals, HSE06 missed the measured gap, mostly an edge of absorption, by 0.7 eV on average, and was usually too wide."}, "notes": ["Whether the gap is direct is judged in the zone of the magnetic cell, which is twice as large as the crystal's primitive cell and folds its bands.", "Excitations within a partly filled d shell can absorb light far below this gap.", "That is with the moments along c, and is only an estimate, since a magnet's band edges may be other states in the two methods.", "The remaining notes are on the crystal's structure and ground state.", "r²SCAN+U+rVV10 can choose the wrong magnetic order, or give one to a crystal that really has none."], "structure": {"cell": {"a": 6.33, "b": 8.414, "c": 6.538, "beta": 90.2}, "sites": [["Sr", "1a", 0, 0, 0], ["Pb", "2l", 0.5, 0.264, 0.5], ["Mn", "1b", 0, 0.5, 0], ["Cl", "2m", 0.2524, 0, 0.639], ["Cl", "2n", 0.223, 0.5, 0.6757], ["Cl", "4o", 0.2338, 0.2764, 0.1404]], "relaxed_in": "r²SCAN+U+rVV10 (U = 1.7 eV on Mn)", "starting_structure": "a calculated one from the Alexandria database"}, "values": {"band_gap_eV": 4.47, "gap_type": "indirect, but nearly direct", "least_direct_gap_eV": 4.48, "band_gap_with_spin_orbit_eV": 3.79, "sizes_of_the_largest_moments_within_atomic_spheres_μB": {"Mn": 4.51}}, "ground_state": {"method": "r²SCAN+U+rVV10", "program": "dft", "energy_above_hull_meV_per_atom": 73, "band_gap_eV": 3.86, "band_gap_with_spin_orbit_eV": 3.18, "magnetic_order": "antiferromagnetic"}, "notes_on_the_results": {"notes": ["The gap with spin–orbit coupling is HSE06's, less the 0.68 eV that the coupling takes from the gap in r²SCAN+U+rVV10 on this structure."]}, "run_times": {"this_property": ["HSE06 single point with band energies (24 atoms, 8 k-points, bands at 5 k-points, spin-polarised): 92 s on 16 vCPUs (Intel Xeon)."]}}